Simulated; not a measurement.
{"formula": "Y4Ag3", "space_group": "I4/mmm", "property": "Bader charges", "method": {"name": "r²SCAN, with Bader's analysis of the density", "program": "our DFT code", "known_error": "In our tests on over 100 crystals, our DFT code's and VASP's mean charges of an element differed by 0.01 e in the median, and by about 0.3 e at most, in perchlorates, where our DFT code's match a calculation with all the electrons."}, "notes": ["Sites are numbered by element in the order of the structure's list, and are given only where an element's atoms differ by 0.05 e or more.", "A Bader charge is not an oxidation state: in a salt it's usually smaller, and in an alloy it also counts how the atoms share the space.", "Our own script averages the atoms' charges, and gives any maximum of the density on a bond between two like atoms of a non-metal or metalloid to those atoms.", "Electrons between the atoms, as in an electride, count as an atom's unless the density has a maximum there.", "The remaining notes are on the crystal's structure and ground state.", "r²SCAN can give a metal moments that are too large, or that the real one lacks, and can choose the wrong order."], "caution": "The crystal's structure or ground state is in some doubt; see the notes after the results.", "values": {"mean_charges_e": {"Y": 1.07, "Ag": -1.29}, "charges_of_unlike_sites_e": {"Y1": 1.15, "Y2": 0.98, "Ag1": -1.76, "Ag2": -1.05}, "mean_basin_volumes_Å3": {"Y": 22.1, "Ag": 28.8}, "electrons_outside_the_atoms_per_formula_unit": 0.39}, "structure": {"cell": {"a": 3.684, "c": 26.304}, "sites": [["Y", "4e", 0, 0, 0.1613], ["Y", "4e", 0, 0, 0.4318], ["Ag", "2a", 0, 0, 0], ["Ag", "4e", 0, 0, 0.278]], "relaxed_in": "r²SCAN", "starting_structure": "a calculated one from the Alexandria database"}, "ground_state": {"method": "r²SCAN", "program": "our DFT code", "energy_above_hull_meV_per_atom": 70, "magnetic_order": "ferromagnetic", "kind_of_order_is_decided_in_this_method": false}, "notes_on_the_results": {"notes": ["The density has maxima away from the nuclei, whose 0.39 electrons per formula unit belong to no atom.", "The basins leave out 2% of the cell, where the density is under 0.001 electrons per bohr³ or belongs to no atom.", "The remaining notes are on the crystal's structure and ground state.", "The magnetic order is undecided, since the lowest states are too close to rank with confidence."]}, "run_times": {"this_property": ["Our DFT code, r²SCAN single point with Bader charges (7 atoms, 484 k-points, spin-polarised): 55 s on 4 vCPUs (AMD EPYC)."]}}